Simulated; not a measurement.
{"formula": "Ca2Bi2Se5", "space_group": "P-3m1", "property": "point defect", "of": {"defect": "N on Se's site", "site": ["Se", "2d", "1/3", "2/3", 0.4147]}, "method": {"name": "r²SCAN+rVV10 supercell at one k-point, searched from several starting structures in PBEsol, corrected for its size, and set against HSE06's band edges", "program": "VASP 6.6.1, with our DFT code for the band edges and the permittivity, and pydefect 0.10.1 for the correction", "known_error": "Twenty-four acceptors' levels were 0.26 eV from measured ones on average, and mostly too deep; formation energies were 0.5 eV off for Schottky and Frenkel pairs, nearly all in halides, and a like calculation of neutral oxygen vacancies was 0.8 eV off."}, "notes": ["N₂ is taken as no richer than at 1000 K and 1 bar, and all else is at 0 K.", "Only the nearest neighbours are listed, so longer bonds may be left out.", "The remaining notes are on the crystal's structure and ground state.", "The ground state's two gaps alone don't show whether spin–orbit coupling has inverted the bands.", "Without spin–orbit coupling, the gap in r²SCAN+rVV10 of a compound of Pb, Bi or Po can be far wider than the real one, as it is in PbTe and Bi₂Te₃.", "With spin–orbit coupling a gap in r²SCAN+rVV10 is usually too narrow, unless the bands are inverted, so it needn't be nearer the real one than the gap without."], "caution": "Some of these results are doubtful; see the notes after them.", "values": {"host_band_gap_eV": 1.44, "stable_charges": [0, -1], "further_charges_may_be_stable": true, "transition_levels": [{"charges": "0/-1", "above_valence_band_eV": 0.06, "below_conduction_band_eV": 1.38}], "formation_energy_with_fermi_level_at_valence_band_top_eV": {"0": 3.6, "-1": 3.66}, "formation_energy_with_fermi_level_in_mid_gap_eV": 2.94, "growth_for_these_energies": {"favours_the_defect": "most", "chemical_potentials_from_elements_at_0_K_eV": {"N": -1.03, "Se": -0.73}, "in_equilibrium_with": ["the phases into which the crystal would decompose, in its place", "elemental Bi", "N₂ gas at 1000 K and 1 bar", "solid Bi₂Se₃ from the Materials Project"]}, "unpaired_electrons": {"0": 1, "-1": 0}}, "structure": {"cell": {"a": 4.163, "c": 16.638}, "sites": [["Ca", "2d", "1/3", "2/3", 0.1027], ["Bi", "2c", 0, 0, 0.3227], ["Se", "1a", 0, 0, 0], ["Se", "2d", "1/3", "2/3", 0.4147], ["Se", "2d", "1/3", "2/3", 0.7955]], "relaxed_in": "r²SCAN+rVV10", "starting_structure": "a calculated one, made by putting other elements into a structure from the Materials Project or the Crystallography Open Database and relaxing it with the learned potential PET-OMat"}, "ground_state": {"method": "r²SCAN+rVV10", "program": "our DFT code", "energy_above_hull_meV_per_atom": 15, "magnetic_order": "none"}, "notes_on_the_results": {"notes": ["Charges from +1 to −1 were calculated, in a supercell of 63 atoms whose images lie 11.0 Å apart. There, at one mean-value k-point, away from Γ, VASP relaxed eleven defect structures with PBEsol, and then, with r²SCAN+rVV10, the best at each charge that the defect held. A relaxation stops, often at its first step in the second functional, once it is predicted to gain under 4 meV more in the first or 8 meV in the second, and that gain is counted. One that runs out of steps may have up to 50 meV left. The size correction (after Kumagai and Oba) uses a static permittivity of 12 to 37 by axis. Of three sites it is on the one that is lowest at a charge of −1, by 0.66 and 0.75 eV in PBEsol. Its other charges were started only there, and on another site its levels may differ.", "Aligned by the mean electrostatic potential, HSE06's valence-band top lies 0.20 eV below r²SCAN+rVV10's, and its conduction-band bottom 0.05 eV above r²SCAN+rVV10's, whose gap is 1.19 eV with the supercell's settings. These values leave out spin–orbit coupling, which narrows the ground state's gap by 0.69 eV. Unless it is said below, a deep level stays put while those edges move, so its depth changes by that edge's shift.", "At a charge of −1, it has 3 Bi at 2.25 Å, where Se had 3 Bi at 2.85 Å, and lies 0.7 Å off the site. At a charge of 0, with one unpaired electron, it has 3 Bi at 2.25 Å, where Se had 3 Bi at 2.85 Å, and lies 0.7 Å off the site. At a charge of +1, it has 3 Bi at 2.25 Å, where Se had 3 Bi at 2.85 Å, and lies 0.7 Å off the site.", "These energies put the crystal 15 meV per atom above its competing phases of other formulas, which is within the functional's error, so it is taken as level with them, which narrows the chemical potentials' range or fixes them.", "The energy at a charge of +1 turns on whether one of its orbitals shifts with a band edge from r²SCAN to HSE06, so neither that nor its levels are settled. Whether a charge more positive than 0 is stable isn't known, since that turns on an energy that this method can't give.", "These numbers aren't settled, and are only for information. With the Fermi level at the valence-band top, the formation energy came out at 3.60 eV at a charge of +1. Counted from the valence-band top, the runs put the level (+1/0) at 0.01 eV."]}, "run_times": {"this_property": ["Our DFT code, r²SCAN single point, 2 runs (9 atoms): 6 s (36 k-points) and 13 s (225 k-points) on 4 vCPUs (AMD EPYC).", "Our DFT code, r²SCAN single point with band energies, 2 runs (9 atoms, 36 k-points): 7 s (bands at 5 k-points) and 18 s (bands at 59 k-points) on 4 vCPUs (AMD EPYC).", "Our DFT code, HSE06 single point (9 atoms, 98 k-points): 47 s on 16 vCPUs (AMD EPYC).", "Our DFT code, r²SCAN single point with band energies (9 atoms, 98 k-points, bands at 4 k-points): 9 s on 4 vCPUs (AMD EPYC).", "Our DFT code, r²SCAN DFPT Γ-point phonons, permittivity and Born charges with their ground state (9 atoms, 144 k-points, further k-points of its own for the field's response): 55 s on 16 vCPUs (AMD EPYC).", "pydefect, finite-size charge corrections, 15 runs: 2 to 3 s each on 4 vCPUs (AMD EPYC), summing to 42 s.", "Its runs, timed or not, include those on the perfect crystal, and any on an element, but not those behind its hull of competing phases."]}}